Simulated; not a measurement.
{"formula": "CaLa2Ag3", "space_group": "P4/mmm", "property": "surface energy and work function", "of": {"face": "(1 0 0)", "termination": "half a plane of Ag, with CaLa2 at 1.87 Å beneath it as cut"}, "method": {"name": "r²SCAN on a slab", "program": "dft", "known_error": "In our r²SCAN tests, work functions were 0.2 eV too low on average and up to 0.7 (37 faces of 16 crystals), and five elements' mean surface energies within 21% of measurement; compounds' are untested."}, "notes": ["The surface stress is rough: in our test on one face of a metal, it went from 0.8 to 1.9 N/m with the mesh and the thickness.", "The cut leaves half of one plane on each side, and a face that ends in a whole plane can have very different values.", "The slab is bare and stoichiometric. A learned potential (PET-OMat) chose its cut and starting positions, from which r²SCAN relaxed it. A reconstruction may have been missed, and no other thickness was tried."], "values": {"surface_energy_J_per_m2": 0.93, "work_function_eV": 3.52, "tensile_surface_stress_averaged_over_directions_N_per_m": 0.5, "outer_atoms_move_out_from_slab_middle_A": {"Ag": {"least": -0.3, "greatest": -0.02}}}, "structure": {"cell": {"a": 3.749, "c": 11.471}, "sites": [["Ca", "1a", 0, 0, 0], ["La", "2g", 0, 0, 0.3279], ["Ag", "1d", 0.5, 0.5, 0.5], ["Ag", "2h", 0.5, 0.5, 0.1619]], "relaxed_in": "r²SCAN", "starting_structure": "a calculated one from the Alexandria database", "slab": {"atoms": 48, "thickness_A": 15.0, "surface_cell": {"a": 3.75, "b": 22.94, "gamma": 90.0}}}, "ground_state": {"method": "r²SCAN", "program": "dft", "energy_above_hull_meV_per_atom": 23, "magnetic_order": "none"}, "notes_on_the_results": {"notes": ["The cut breaks 18.6 La–Ag (3.26 to 3.30 Å), 9.3 Ca–Ag (3.24 Å), 7.0 Ag–Ag (3.75 Å), 4.7 La–La (3.75 Å) and 2.3 Ca–Ca (3.75 Å) bonds per nm², for the two new faces together.", "Another cut of this face gives 0.95 J/m², as the mean of its two sides."]}, "run_times": {"this_property": ["The learned potential PET-OMat, first guess at the structure, which DFT may not use (6 atoms): 9 s on 4 vCPUs (AMD EPYC).", "The learned potential PET-OMat, screening and relaxations of candidate slabs, 3 runs (at most 112 atoms): from 22 s (1 face) to 3.7 min (14 faces) on 16 vCPUs (AMD EPYC), summing to 5.2 min.", "r²SCAN relaxation in a fixed cell, 4 runs (cell with vacuum): from 26 s (12 atoms, 49 k-points, 4 steps) to 6.2 min (48 atoms, 20 k-points, 6 steps) on 16 vCPUs (Intel Xeon), summing to 10 min.", "r²SCAN relaxation in a fixed cell (6 atoms, 100 k-points, cell with vacuum, 4 steps): 47 s on 4 vCPUs (AMD EPYC).", "r²SCAN single point, 5 runs: from 29 s (12 atoms, 726 k-points) to 4.3 min (48 atoms, 45 k-points, cell with vacuum) on 16 vCPUs (Intel Xeon), summing to 9.6 min.", "r²SCAN single point, 5 runs: from 42 s (6 atoms, 225 k-points, cell with vacuum) to 86 s (6 atoms, 1,500 k-points) on 4 vCPUs, summing to 5.0 min.", "Together these used 7.1 vCPU-hours.", "These runs were for 5 cuts of its faces together."]}}